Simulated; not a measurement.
{"formula": "BiZnF6", "space_group": "P-31c", "property": "plasma frequency and Fermi velocity", "method": {"name": "r²SCAN", "program": "The DFT code and BoltzTraP2 26.3.1", "known_error": "In our tests on 28 metals, its plasma frequencies missed the measured ones by 13% in the median and were mostly too high, most of all in the magnets Fe and FeSn, at 1.7 and 2.6 times the measured."}, "notes": ["BoltzTraP2 interpolated the bands from 767 irreducible k-points. The sums over the Fermi surface are at 300 K, without spin–orbit coupling. The plasma frequency is Drude's, unscreened. All electrons are taken to have one mean free path λ, which isn't calculated. Correlations that make electrons heavier are left out.", "These are the figures of the magnetic order that is given, and can change much with that order.", "The remaining notes are on the crystal's structure and ground state.", "Without a U, r²SCAN can turn an insulating oxide or halide with moments into a metal.", "r²SCAN can give a metal moments that are too large, or that the real one lacks, and can choose the wrong order."], "caution": "The crystal's structure or ground state is in some doubt; see the notes after the results.", "structure": {"cell": {"a": 5.205, "c": 9.857}, "sites": [["Bi", "2b", 0, 0, 0], ["Zn", "2c", "1/3", "2/3", 0.25], ["F", "12i", 0.0352, 0.349, 0.1289]], "relaxed_in": "r²SCAN", "starting_structure": "a calculated one from the Alexandria database"}, "values": {"plasma_frequency_eV": 1.8, "rms_fermi_velocity_1e5_m_per_s": 2.24, "resistivity_times_mean_free_path_1e-16_ohm_m2": 35.5, "lowest_plasma_frequency_eV": 1.65, "highest_plasma_frequency_eV": 2.08, "resistivity_times_mean_free_path_along_best_axis_1e-16_ohm_m2": 26.6, "resistivity_times_mean_free_path_along_worst_axis_1e-16_ohm_m2": 42.7, "spin_polarisation_of_current_percent": -9}, "ground_state": {"method": "r²SCAN", "program": "dft", "energy_above_hull_meV_per_atom": 61, "magnetic_order": "ferromagnetic", "kind_of_order_is_decided_in_this_method": false}, "notes_on_the_results": {"notes": ["The plasma frequency is 1.65 eV in the ab plane and 2.08 along c, with a root mean square of 1.80.", "The resistivity times λ is 42.7 × 10⁻¹⁶ Ω m² in the ab plane and 26.6 along c, with a harmonic mean of 35.5.", "The mean plasma frequency is 1.22 eV for the majority spin and 1.33 eV for the minority spin, which add in squares. In these sums the two spins have 0.18 and 0.18 states per eV and atom, with root-mean-square velocities of 2.12 and 2.36 × 10⁵ m/s. With one relaxation time, the current's spin polarisation is 9%, in favour of the minority spin.", "The remaining notes are on the crystal's structure and ground state.", "Another structure of this formula, one from the Materials Project in space group R-3, lies 8 meV per atom below the crystal.", "The magnetic order is undecided, since no order with opposed spins was tried.", "By the formula's charges, its Bi has a partly filled s shell, so in the real crystal those ions may split into two valences, and have no moments. In our tests the lowest forms of BaBiO₃, SrBiO₃ and BiO₂ had two Bi sites and no moments."]}, "run_times": {"this_property": ["r²SCAN single point with band energies, 8 runs (16 atoms, 500 k-points, spin-polarised): from 20 s (bands at 50 k-points) to 49 s (bands at 320 k-points) on 16 vCPUs (AMD EPYC), summing to 4.7 min.", "BoltzTraP2, band interpolation and Boltzmann transport, 4 runs (16 atoms, 4 bands): from 3 s (50 irreducible k-points) to 7 s (767 irreducible k-points) on 4 vCPUs (AMD EPYC), summing to 17 s.", "Together these used 77 vCPU-minutes."]}}